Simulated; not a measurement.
{"title": "On MgF₂(110), Hacac hands one acac to one Mg atom, and leaves with one of the surface's halogen atoms", "sort": "barrier of a ligand exchange", "process": "A model of a step in thermal atomic layer etching. Materials and reagents are varied systematically, so this pair needn't be a known or workable etch.", "equation": "F* + Hacac → acac* + HF", "notation": "A star marks what is bound to the surface. Each gas is the one written molecule, though some would condense or form dimers, as those of Al and Ga do strongly. acac is acetylacetonate.", "surface": "MgF₂(110). The reacting atom is one of the top Mg atoms, chosen for its low coordination. It starts with 5 F as neighbours, of which no F is terminal. Only paths that hand the ligand to that atom were searched.", "series": [{"series": "On fluorides and fluorinated surfaces, Hacac hands one acac to a metal atom, and leaves with one of the surface's halogen atoms", "what_changes": "the surface", "here": "MgF₂(110)"}, {"series": "On the (110) face of a rutile difluoride, Hacac hands one acac to a metal atom, and leaves with one of the surface's halogen atoms", "what_changes": "the compound", "here": "MgF₂"}, {"series": "On MgF₂(110), a reagent hands one acac to one Mg atom, and leaves with one of the surface's halogen atoms", "what_changes": "the reagent", "here": "Hacac"}, {"series": "On MgF₂(110), HL hands one L to one Mg atom, and leaves with one of the surface's halogen atoms", "what_changes": "the ligand L", "here": "acac"}], "method": {"slab": "The slab was cut from the crystal, at r²SCAN+rVV10's lattice, as a stoichiometric and nonpolar one whose ending the learned potential PET-MAD chose. Both its sides were relaxed in r²SCAN+rVV10 before its lowest atoms were held. For this record DFT relaxed all but the 40 held atoms of the slab's 144 (Mg₄₈F₉₆), in a periodic cell of 13.02 by 13.78 Å at 62° (1.58 nm²) that is 27.5 Å high.", "dft": "Plane-wave PAW DFT, with a cutoff of 570 eV (around which the plane waves fade out), the Γ point alone, Gaussian smearing of 0.02 eV and a dipole correction. Each gas is one molecule in a box, at the same cutoff. Structures were converged on r²SCAN+rVV10's own forces, to 0.03 eV/Å unless a doubt says otherwise, by our optimiser, in which a learned potential only chooses the next point. Each energy is then a single point with a search for lower electronic states, magnetic ones included. The values in HSE06-D3(BJ), rev-vdW-DF2, RPBE and ωB97M-V are such single points on r²SCAN+rVV10's structures, and not those methods' own minima or saddles. RPBE has no dispersion term, so can put a state that dispersion binds, as it does a large adsorbed molecule, far too high.", "search": "Paths were searched with the potential PET-MAD (PET-MAD-S 1.6, learned from r²SCAN without spin), with D3(BJ) added. From 32 choices of reacting atoms it relaxed 285 poses with the bonds half made, tried to climb from 61 of them to saddles, and drove the bonds from 20 other starts, and found 16 paths, repeats included. The choices were of these sorts: H goes to a bridging F that isn't bonded to that Mg atom; H goes to a bridging F of the same Mg atom. 3 of the lowest paths were then tried in DFT. The record gives one that runs downhill from the gas if there is one, and otherwise the lowest, preferring those without side reactions. A lower path, or another reaction altogether, may exist. Any barrier between the gas and the path's start wasn't searched for in DFT. Where a path's products lie above its saddle, it was ranked mostly by their energy in the potential. The potential also searched for deeper bound states, from about 30 starts in which the ligand had already passed. By the potential, none was deep enough for its rise to the products to exceed the path's largest.", "zero_point_terms": "They are harmonic, from the vibrations of 7 atoms at and around the reacting bonds, with all the others held. None is given for a value whose free molecule isn't wholly among those atoms.", "warnings": "The optimiser's points go through the program's interface for dynamics, which can warn of a trajectory's energy whenever the search jumps to an unrelated structure. A real change of electronic state at a given structure shows against its single point, and is then listed as a doubt."}, "known_errors": ["This sort missed our check against the temperatures at which chlorosilanes begin to exchange Cl for F on fluoride powders, which tests only an order. Over 14 cases, the path's highest point over the free reagent in r²SCAN+rVV10 put 16 of 22 like pairs (73%) in the measured order, where the mark was 75% and chance gives 50%. No other reagent or sort of surface was tested. Si(CH₃)₄, which doesn't react, lay above SiCl₄ on 5 of the 5 fluorides that have both values, where the mark was 5 of 6. No single step's measured barrier was found.", "A search with twice the effort and another seed led DFT to a highest saddle or a product over 0.1 eV lower in 8 of 28 repeated cases (by up to 1.19 eV), and to another sort of outcome in 3. On bare oxides alone, it found a lower one in 4 of 7. A finer k-mesh changed 14 cases' energies by 0.003 eV on average (0.4% of their mean size), and by at most 0.01.", "Molecules and crystals passed our check of the changes between like cases, against measured or tabulated enthalpies, which include the vibrations that these energies lack. r²SCAN+rVV10's mean errors, with their shares of the enthalpies' mean size, were 0.17 eV (5%) for 19 sublimations of halides, 0.10 eV (9%) for 13 gaseous dimers and adducts, 0.31 eV (33%) for 9 gas reactions that each exchange two to four F for Cl (half of it from InF₃ alone) and 0.33 eV (35%) for 4 reactions that form gaseous acetylacetonates. In the first two groups its values mostly lie above the enthalpies. On r²SCAN+rVV10's structures the four shares were 4, 8, 50 and 52% in HSE06-D3(BJ); 11, 10, 39 and 46% in rev-vdW-DF2; 43, 42, 41 and 53% in RPBE; 4, 5, 35 and 24% in ωB97M-V.", "Energies are electronic ones, extrapolated to no smearing, with no zero-point, thermal or entropy terms and no spin–orbit coupling. They hold for this slab and coverage, and the slab's size wasn't varied for this case."], "doubts": ["Some of these results are doubtful; see the notes after them."], "reacting_bonds": {"site_and_mechanism": "H goes to a bridging F that isn't bonded to that Mg atom", "bonds_to_form": ["O146–Mg47", "H145–F130"], "bonds_to_break": ["H145–O152"], "bonds_free_to_break_or_stay": ["F130–Mg22", "F130–Mg24"]}, "outcome": "No saddle was found on this path. The path rose to a shallow minimum 2.12 eV above its start. So as far as it was followed, the step needs only the rise to the products apart. The rest of the way to the gas wasn't calculated.", "values": [{"quantity": "rise with no saddle", "definition": "The energy of the products apart less that of the path's start. r²SCAN+rVV10 found no saddle on the way. The other methods didn't test for one.", "eV": {"r²SCAN+rVV10": 2.46, "HSE06-D3(BJ)": 2.23, "rev-vdW-DF2": 2.25, "RPBE": 1.71, "ωB97M-V": 2.33}, "agreement": "The slab's 4 methods with dispersion span 0.23 eV, or 9% of r²SCAN+rVV10's value.", "zero_point_term_to_add_eV": {"r²SCAN+rVV10": -0.1}}, {"quantity": "adsorption energy", "definition": "The energy of the path's start less that of the reactants apart. It's negative where the gas binds, before it reacts. Only places near the reacting sites were searched.", "eV": {"r²SCAN+rVV10": -1.92, "HSE06-D3(BJ)": -1.81, "rev-vdW-DF2": -1.62, "RPBE": -0.47, "ωB97M-V": -1.88}, "agreement": "The slab's 4 methods with dispersion agree on the sign, and span 0.30 eV, or 16% of r²SCAN+rVV10's value. RPBE, without dispersion, has the same sign as r²SCAN+rVV10."}, {"quantity": "reaction energy", "definition": "The energy of the products apart less that of the reactants apart. It's negative where the step releases energy. The surface after was relaxed from this path's end, and may not be in its lowest form.", "eV": {"r²SCAN+rVV10": 0.54, "HSE06-D3(BJ)": 0.42, "rev-vdW-DF2": 0.63, "RPBE": 1.25, "ωB97M-V": 0.45}, "agreement": "The slab's 4 methods with dispersion agree on the sign, and span 0.21 eV, or 39% of r²SCAN+rVV10's value. RPBE, without dispersion, has the same sign as r²SCAN+rVV10."}, {"quantity": "reaction energy before anything leaves", "definition": "The energy of the path's end less that of the reactants apart.", "eV": {"r²SCAN+rVV10": 0.2, "HSE06-D3(BJ)": 0.09, "rev-vdW-DF2": 0.32, "RPBE": 1.04, "ωB97M-V": 0.15}, "agreement": "The slab's 4 methods with dispersion agree on the sign, and span 0.23 eV, or 115% of r²SCAN+rVV10's value. RPBE, without dispersion, has the same sign as r²SCAN+rVV10."}, {"quantity": "desorption energy of what leaves", "definition": "The energy of the products apart less that of the path's end. It includes the surface's relaxation afterwards, and no barrier to it was searched for.", "eV": {"r²SCAN+rVV10": 0.34, "HSE06-D3(BJ)": 0.33, "rev-vdW-DF2": 0.31, "RPBE": 0.21, "ωB97M-V": 0.31}, "agreement": "The slab's 4 methods with dispersion agree on the sign, and span 0.03 eV, or 9% of r²SCAN+rVV10's value. RPBE, without dispersion, has the same sign as r²SCAN+rVV10.", "zero_point_term_to_add_eV": {"r²SCAN+rVV10": -0.06}}, {"quantity": "reaction energy once the surface has settled", "definition": "The same equation's energy, with the surface after in the lowest form that a separate search found for the ligand on that atom. It was relaxed by DFT, at a cutoff of 570 eV throughout, and no path to it was calculated. This record's doubts don't cover that form.", "eV": {"r²SCAN+rVV10": -0.35, "rev-vdW-DF2": -0.22, "RPBE": 0.4, "HSE06-D3(BJ)": -0.45, "ωB97M-V": -0.45}, "agreement": "The slab's 4 methods with dispersion agree on the sign, and span 0.23 eV, or 66% of r²SCAN+rVV10's value. RPBE, without dispersion, has the opposite sign to r²SCAN+rVV10."}], "notes": ["DFT also converged a saddle of a proposed path, at -0.55 eV from the reactants apart, which isn't on the path that is given."], "states": {"about": "All of these are r²SCAN+rVV10's, unless a key names another method. An atom's number is its place in the cell, and a bonded neighbour is any atom within about 1.3 times the sum of the covalent radii, which at a saddle can be a mere contact. Energies count from the surface before the step, with any arriving gas far away. Stiff vibrations are the harmonic ones above 1300 cm⁻¹, of the atoms around the reacting bonds alone. A slab's gap and edges are those of the whole thin slab at its k-points, surface states and underside included, so they aren't the material's own. Where a molecule has no bound empty level, its LUMO is a state of its box. The dipole is the whole cell's, and is positive where its positive end is on top.", "in_order": [{"state": "the surface before the step", "is": "a minimum", "lengths_Å": {"F130–Mg22": 1.9, "F130–Mg24": 1.9}, "bonded_neighbours_Å": {"Mg22": "F129 1.90, F130 1.90, F97 2.03, F96 2.03, F98 2.08, F95 2.08", "Mg24": "F130 1.90, F131 1.90, F100 2.03, F99 2.03, F98 2.08, F101 2.08", "Mg47": "F111 1.91, F96 1.96, F128 1.96, F121 1.96, F118 1.96", "F130": "Mg24 1.90, Mg22 1.90"}, "bader_charges_e": {"Mg22": 1.79, "Mg24": 1.79, "Mg47": 1.8, "F130": -0.89}, "gap_eV": {"r²SCAN+rVV10": 6.8, "HSE06-D3(BJ)": 8.13}, "band_edges_from_the_vacuum_eV": {"r²SCAN+rVV10": {"highest_filled": -9.2, "lowest_empty": -2.39}, "HSE06-D3(BJ)": {"highest_filled": -10.34, "lowest_empty": -2.21}}, "dipole_e_Å": 0.0}, {"state": "the arriving gas", "is": "a molecule of C₅H₈O₂", "lengths_Å": {"H145–O152": 1.03}, "stiff_vibrations_per_cm": [1526, 2592], "bonded_neighbours_Å": {"H145": "O152 1.03", "O146": "C147 1.25", "O152": "H145 1.03, C150 1.31"}, "bader_charges_e": {"H145": 0.64, "O146": -1.2, "O152": -1.2}, "homo_lumo_gap_eV": {"r²SCAN+rVV10": 4.08, "HSE06-D3(BJ)": 4.96}}, {"state": "the path's start", "is": "a minimum", "energy_eV": -1.92, "lengths_Å": {"O146–Mg47": 2.07, "H145–F130": 3.35, "H145–O152": 1.03, "F130–Mg22": 1.91, "F130–Mg24": 1.9}, "stiff_vibrations_per_cm": [1586, 2526], "bonded_neighbours_Å": {"Mg22": "F129 1.90, F130 1.91, F96 2.00, F97 2.04, F95 2.07, F98 2.07", "Mg24": "F130 1.90, F131 1.91, F99 2.01, F100 2.03, F98 2.07, F101 2.08", "Mg47": "F111 1.98, F96 1.99, F128 1.99, F118 1.99, F121 2.00, O146 2.07", "F130": "Mg24 1.90, Mg22 1.91", "H145": "O152 1.03", "O146": "C147 1.28, Mg47 2.07", "O152": "H145 1.03, C150 1.34, Mg48 2.17"}, "bader_charges_e": {"Mg22": 1.79, "Mg24": 1.79, "Mg47": 1.79, "F130": -0.89, "H145": 0.65, "O146": -1.28, "O152": -1.25, "sum over the atoms from the gas": 0.03}, "gap_eV": {"r²SCAN+rVV10": 3.94, "HSE06-D3(BJ)": 4.81}, "dipole_e_Å": 0.91, "other_bonds_since_the_reactants": "Mg48–O152 formed"}, {"state": "the path's end", "is": "a minimum", "energy_eV": 0.2, "lengths_Å": {"O146–Mg47": 1.92, "H145–F130": 0.94, "H145–O152": 2.73, "F130–Mg22": 4.47, "F130–Mg24": 5.17}, "stiff_vibrations_per_cm": [3659], "bonded_neighbours_Å": {"Mg22": "F129 1.87, F95 1.92, F96 1.92, F98 1.99, F97 2.02", "Mg24": "F131 1.87, F101 1.92, F99 1.95, F98 1.97, F100 2.01", "Mg47": "O146 1.92, F121 1.99, F118 2.02, F128 2.02, F111 2.03, F96 2.04", "F130": "H145 0.94", "H145": "F130 0.94", "O146": "C147 1.26, Mg47 1.92", "O152": "C150 1.26, Mg48 1.92"}, "bader_charges_e": {"Mg22": 1.79, "Mg24": 1.79, "Mg47": 1.8, "F130": -0.76, "H145": 0.7, "O146": -1.33, "O152": -1.34}, "gap_eV": {"r²SCAN+rVV10": 3.84, "HSE06-D3(BJ)": 4.52}, "dipole_e_Å": 0.11, "other_bonds_since_the_reactants": "Mg48–O152 formed"}, {"state": "the surface after the step", "is": "a minimum", "lengths_Å": {"O146–Mg47": 1.91}, "bonded_neighbours_Å": {"Mg22": "F129 1.87, F95 1.92, F96 1.92, F98 1.99, F97 2.02", "Mg24": "F131 1.87, F101 1.92, F99 1.95, F98 1.97, F100 2.01", "Mg47": "O146 1.91, F121 1.99, F118 2.03, F128 2.03, F96 2.04, F111 2.04", "O146": "C147 1.26, Mg47 1.91", "O152": "C150 1.27, Mg48 1.92"}, "bader_charges_e": {"Mg22": 1.79, "Mg24": 1.79, "Mg47": 1.79, "O146": -1.34, "O152": -1.35}, "gap_eV": {"r²SCAN+rVV10": 3.4, "HSE06-D3(BJ)": 4.05}, "band_edges_from_the_vacuum_eV": {"r²SCAN+rVV10": {"highest_filled": -5.61, "lowest_empty": -2.21}, "HSE06-D3(BJ)": {"highest_filled": -6.07, "lowest_empty": -2.01}}, "dipole_e_Å": 0.26, "other_bonds_since_the_reactants": "Mg48–O152 formed"}, {"state": "the leaving gas", "is": "a molecule of HF", "lengths_Å": {"H145–F130": 0.92}, "stiff_vibrations_per_cm": [4093], "bonded_neighbours_Å": {"F130": "H145 0.92", "H145": "F130 0.92"}, "bader_charges_e": {"F130": -0.72, "H145": 0.72}, "homo_lumo_gap_eV": {"r²SCAN+rVV10": 9.74, "HSE06-D3(BJ)": 10.74}}]}, "structures": {"about": "Positions in Å of the reacting groups and the atoms that hold them, with the vacuum along +z. The minima and saddles are r²SCAN+rVV10's. The slab is periodic in its plane, so two bonded atoms may be printed a cell apart.", "the path's start": "Mg22 13.03 4.55 13.90; Mg24 13.03 7.59 13.93; Mg47 16.28 3.02 13.83; Mg48 16.28 6.09 13.79; F95 12.98 3.02 12.51; F96 15.03 4.56 13.78; F97 10.99 4.56 13.91; F98 12.98 6.09 12.51; F99 15.04 7.63 13.87; F100 10.99 7.59 13.91; F101 13.01 9.12 12.52; F111 16.27 3.01 11.85; F118 17.53 1.47 13.85; F121 17.55 4.56 13.72; F128 15.03 1.47 13.85; F129 13.03 3.04 15.06; F130 13.03 6.07 15.06; F131 13.01 9.12 15.08; H145 16.01 4.72 15.81; O146 16.33 3.26 15.88; C147 17.19 3.27 16.82; C148 17.69 1.97 17.34; C149 17.64 4.51 17.37; C150 17.19 5.71 16.87; C151 17.64 7.04 17.33; O152 16.25 5.72 15.92; H153 16.84 1.36 17.62; H154 18.36 2.10 18.19; H155 18.24 1.45 16.54; H156 18.38 4.50 18.15; H157 18.15 7.55 16.51; H158 18.33 6.96 18.16; H159 16.77 7.64 17.61", "the path's end": "Mg22 13.04 4.37 13.67; Mg24 13.03 7.77 13.68; Mg47 16.28 3.06 13.89; Mg48 16.32 6.05 13.87; F95 12.95 2.90 12.43; F96 14.95 4.59 13.71; F97 11.05 4.60 13.93; F98 12.95 6.09 12.67; F99 14.97 7.61 13.81; F100 11.05 7.56 13.94; F101 12.99 9.24 12.45; F111 16.23 3.00 11.86; F118 17.54 1.48 13.78; F121 17.56 4.55 13.62; F128 15.01 1.48 13.84; F129 12.98 3.05 14.99; F130 14.17 5.05 17.93; F131 12.99 9.10 15.01; H145 15.08 4.86 17.84; O146 16.34 3.22 15.80; C147 16.89 3.41 16.91; C148 17.36 2.19 17.66; C149 17.11 4.68 17.50; C150 16.92 5.94 16.89; C151 17.40 7.16 17.61; O152 16.35 6.13 15.78; H153 16.54 1.47 17.70; H154 17.72 2.41 18.66; H155 18.17 1.74 17.08; H156 17.60 4.68 18.46; H157 18.18 7.63 17.00; H158 17.81 6.95 18.60; H159 16.58 7.87 17.70"}, "notes_on_the_results": {"doubts": ["Another proposed path, which might be lower, came to nothing in DFT. It reacted in another way first.", "This path leaves the surface 0.89 eV above its lowest form, so its reaction energy, and any rise to its products, overstate what the exchange has to cost."]}, "run_times": ["search for a molecule's low forms with the learned potential OrbMol-v2, 2 runs (2 to 15 atoms): 16 to 105 s each on 8 vCPUs (AMD EPYC).", "search for the step's paths with the learned potential PET-MAD and D3(BJ) (159 atoms): 6,737 s on 16 vCPUs (Intel Xeon).", "r²SCAN+rVV10 relaxation, with the learned potential PET-MAD choosing the steps, 9 runs (144 to 159 atoms): 34 to 145 s each on 16 vCPUs (AMD EPYC, Intel Xeon).", "r²SCAN+rVV10 single point, with a search for lower electronic states, 11 runs (144 to 159 atoms): 70 to 506 s each on 16 vCPUs (AMD EPYC, AMD EPYC 9755, Intel Xeon).", "r²SCAN+rVV10 relaxation of a molecule in the DFT code, with the learned potential PET-MAD choosing the steps, 3 runs (2 to 15 atoms): 15 to 29 s each on 8 vCPUs (AMD EPYC, Intel Xeon).", "r²SCAN+rVV10 single point of a molecule in the DFT code, with a search for lower electronic states, 5 runs (2 to 15 atoms): 14 to 48 s each on 8 vCPUs (AMD EPYC, Intel Xeon).", "r²SCAN+rVV10 search for saddles and their ends in the DFT code, with the learned potential PET-MAD choosing the steps (159 atoms): 8,045 s on 16 vCPUs (AMD EPYC).", "rev-vdW-DF2 single point of a molecule in the DFT code, with a search for lower electronic states, 4 runs (2 to 15 atoms): 14 to 31 s each on 8 vCPUs (AMD EPYC).", "RPBE single point of a molecule in the DFT code, with a search for lower electronic states, 4 runs (2 to 15 atoms): 8 to 18 s each on 8 vCPUs (AMD EPYC).", "HSE06-D3(BJ) single point of a molecule in the DFT code, with a search for lower electronic states, 3 runs (2 to 15 atoms): 13 to 35 s each on 8 vCPUs (AMD EPYC).", "ωB97M-V single point of a molecule in the DFT code, with a search for lower electronic states, 3 runs (2 to 15 atoms): 36 to 111 s each on 8 vCPUs (AMD EPYC).", "rev-vdW-DF2 single point, with a search for lower electronic states, 3 runs (144 to 157 atoms): 40 to 181 s each on 16 vCPUs (AMD EPYC, Intel Xeon).", "RPBE single point, with a search for lower electronic states, 3 runs (144 to 157 atoms): 31 to 80 s each on 16 vCPUs (AMD EPYC).", "HSE06-D3(BJ) single point, with a search for lower electronic states, 2 runs (144 to 157 atoms): 340 to 545 s each on 16 vCPUs (AMD EPYC, Intel Xeon).", "ωB97M-V single point, with a search for lower electronic states, 2 runs (144 to 157 atoms): 1,637 to 3,882 s each on 16 vCPUs (Intel Xeon).", "rev-vdW-DF2 single points on 3 structures in the DFT code, with a search for lower electronic states (159 atoms): 231 s on 16 vCPUs (AMD EPYC).", "RPBE single points on 3 structures in the DFT code, with a search for lower electronic states (159 atoms): 521 s on 16 vCPUs (Intel Xeon).", "HSE06-D3(BJ) single points on 3 structures in the DFT code, with a search for lower electronic states (159 atoms): 1,853 s on 16 vCPUs (Intel Xeon).", "ωB97M-V single points on 3 structures in the DFT code, with a search for lower electronic states (159 atoms): 3,487 s on 16 vCPUs (AMD EPYC).", "r²SCAN+rVV10 force constants by finite differences in the DFT code, 4 runs (144 to 159 atoms): 602 to 1,368 s each on 16 vCPUs (AMD EPYC, AMD EPYC 9755, Intel Xeon).", "r²SCAN+rVV10 force constants by finite differences in the DFT code, 2 runs (2 to 15 atoms): 41 to 171 s each on 8 vCPUs (AMD EPYC, Intel Xeon).", "search for bound states with the learned potential PET-MAD and D3(BJ) (159 atoms): 381 s on 16 vCPUs (AMD EPYC).", "HSE06-D3(BJ) single point, with a search for lower electronic states (144 atoms): 17 s on one H100.", "ωB97M-V single point, with a search for lower electronic states (144 atoms): 32 s on one H200.", "search for low forms with the learned potential PET-MAD and D3(BJ) (157 atoms): 1,245 s on 16 vCPUs (AMD EPYC).", "r²SCAN+rVV10 relaxation of a molecule in the DFT code, with the learned potential OrbMol-v2 choosing the steps, 2 runs (2 to 15 atoms): 12 to 28 s each on 16 vCPUs (AMD EPYC).", "HSE06-D3(BJ) single point of a molecule in the DFT code, with a search for lower electronic states (15 atoms): 13 s on one H200.", "ωB97M-V single point of a molecule in the DFT code, with a search for lower electronic states (15 atoms): 21 s on one H200."]}